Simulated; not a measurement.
{"formula": "Ba2CoGe2O7", "space_group": "P-42_1m", "property": "relaxed structure and formation energy", "method": {"name": "r²SCAN+U (U = 2.3 eV on Co)", "program": "dft", "known_error": "On oxides and halides with a U in our tests, it missed measured formation enthalpies by 0.03 eV per atom and volumes by 1% on average. Its competing phases and elements may have used any of our builds. Put on one zero, their energies agreed within 0.13 meV per atom in nine of ten, but about one magnetic run in fifty ended in another state."}, "notes": ["A learned potential took the relaxation's first steps, and DFT finished it. No distortion of lower symmetry was looked for, except any that an order of spins or orbitals brings, so the crystal may be unstable against one.", "The hull is built from a list of measured and predicted phases of these elements, in the same method. Most of those were relaxed by a learned potential and then loosely by DFT, which in a few left the potential's cell as it was.", "The energies of the metals with a U, and of O₂, F₂ and Cl₂, each have a shift that is fitted to measured formation enthalpies.", "A label such as O1 counts that element's sites, in the structure's order.", "The formation energy is relative to bcc Ba, Co's fitted energy, diamond Ge and O₂'s fitted energy.", "Our list of phases has no other structure of this formula, so none was compared.", "In our tests on oxides, the gap in r²SCAN with a U missed measured ones by 0.5 eV on average, and was about as often too wide as too narrow.", "r²SCAN+U can choose the wrong magnetic order, or give one to a crystal that really has none."], "caution": "Some of these results are doubtful; see the notes after them.", "values": {"formation_energy_eV_per_atom": -2.385, "energy_above_hull_meV_per_atom": 0, "band_gap_eV": 2.85, "gap_is_direct": false, "least_direct_gap_eV": 2.92, "density_g_per_cm3": 5.0, "volume_Å3_per_atom": 16.35, "magnetic_order": "antiferromagnetic", "kind_of_order_is_decided_in_this_method": true, "net_moment_μB_per_formula_unit": 0.0, "dimensions_of_bonding": 3, "is_polar": false, "nearest_neighbours_Å": {"Ge–O": 1.72, "Co–O": 1.98, "Ba–O": 2.68}, "neighbours": {"Ba": "8 O at 2.68 to 3.00 Å", "Co": "4 O at 1.98 Å [CoO₄ tetrahedron, angles 106 to 116°]", "Ge": "4 O (1 at 1.72, 2 at 1.76 and 1 at 1.80 Å) [GeO₄ tetrahedron, angles 101 to 118°]", "O1": "2 Ge at 1.80 Å (137° apart) and 2 Ba at 2.76 Å", "O2": "1 Ge at 1.72 Å and 3 Ba (1 at 2.68 and 2 at 2.84 Å)", "O3": "1 Ge at 1.76 Å, 1 Co at 1.98 Å (Ge–O–Co 120°) and 2 Ba at 2.74 and 3.00 Å"}, "shortest_distances_of_other_pairs_Å": {"Co–Ge": 3.25, "Ge–Ge": 3.34, "Ba–Ge": 3.41, "Ba–Ba": 3.93}, "lowest_mixture_of_other_formulas": [{"formula": "BaGeO3", "space_group": "C2/c", "share_of_atoms": 0.833, "formation_energy_eV_per_atom": -2.59, "structure_is_from": "OQMD"}, {"formula": "CoO", "space_group": "P6_3mc", "share_of_atoms": 0.167, "formation_energy_eV_per_atom": -1.233, "structure_is_from": "the Materials Project"}], "energy_above_that_mixture_meV_per_atom": -21}, "measured": ["Measured at 300 K: a = 8.392 Å and c = 5.561 Å (Sazonov et al., Journal of Applied Crystallography, 2016; COD 2300614). The relaxed volume is 0.2% larger. In the measured cell, the relaxed fractional coordinates put every atom within 0.01 Å of its measured place.", "The measured magnetic order is antiferromagnetic, with neighbours antiparallel in the plane and parallel along c, at 3.5 K, by neutron diffraction, on a single crystal (Zheludev et al., arXiv:cond-mat/0302592, 2003).", "The measured ordered moment of its Co atoms is 2.81 μB, extrapolated to 0 K, by neutron diffraction, on a single crystal (Hutanu et al., arXiv:1401.4517, 2014).", "The measured Néel temperature is about 6.7 K, by neutron diffraction, on a single crystal (Zheludev et al., arXiv:cond-mat/0302592, 2003).", "The measured direction of the moments is in the basal plane, at 3.5 K, by neutron diffraction, on a single crystal (Zheludev et al., arXiv:cond-mat/0302592, 2003).", "A real order can be non-collinear, or repeat over a longer distance than any of the few arrangements that are calculated.", "An ordered moment that is measured by neutrons includes the orbital part, and in an antiferromagnet is lowered by zero-point fluctuations of the spins, while a calculated one is the spin within a sphere.", "Measured: saturation moment per atom 0.275 μB (in a saturating field, in the basal plane, 4 K, magnetization).", "Measured: saturation moment per atom 0.2583 μB (in a saturating field, along c, 0.5 K, pulsed-field magnetization).", "Measured: volume 16.32 Å³/atom (300 K, diffraction)."], "structure": {"cell": {"a": 8.398, "c": 5.564}, "sites": [["Ba", "4e", 0.1653, 0.6653, 0.4923], ["Co", "2a", 0, 0, 0], ["Ge", "4e", 0.3592, 0.8592, 0.0397], ["O", "2c", 0, 0.5, 0.8411], ["O", "4e", 0.3616, 0.8616, 0.7297], ["O", "8f", 0.0795, 0.1843, 0.8123]], "relaxed_in": "r²SCAN+U (U = 2.3 eV on Co)", "before_relaxation": {"source": "a measured one from the Crystallography Open Database", "space_group": "P-42_1m", "cell": {"a": 8.392, "c": 5.561}, "sites": [["Ba", "4e", 0.1652, 0.6652, 0.4927], ["Co", "2a", 0, 0, 0], ["Ge", "4e", 0.3595, 0.8595, 0.0399], ["O", "2c", 0, 0.5, 0.8419], ["O", "4e", 0.3616, 0.8616, 0.7298], ["O", "8f", 0.0795, 0.1847, 0.8128]]}}, "notes_on_the_results": {"notes": ["Through its 8 O, Ba shares a face with 1 Ba, edges with 4 Ba and 3 Ge, and corners with 4 Co and 3 Ge. Through its 4 O, Co shares corners with 8 Ba and 4 Ge. Through its 4 O, Ge shares edges with 3 Ba, and corners with 3 Ba, 2 Co and 1 Ge (Ge–O–Ge 137°).", "The CoO in the mixture lies 4 meV per atom below its usual form, which is in space group Fm-3m (COD 1533087).", "The relaxed crystal is itself among the listed phases, and the Materials Project or the COD lists a sample in its space group.", "Occupations of the d shells' natural orbitals, out of 1 for each spin, with U = 2.3 eV on Co: Co, majority 1.00 × 2, 0.99 × 3 and minority 1.00, 0.99, 0.11, 0.08 × 2.", "The electrons with a U may settle in several states, and this is the lowest that a search found in this cell.", "The band gap is indirect, from M to Γ. The least direct gap lies at Γ."]}, "run_times": {"relaxation_and_ground_state": ["r²SCAN+U single point, 9 runs (24 atoms, spin-polarised): from 19 s (16 k-points, light settings) to 41 s (24 k-points) on 4 vCPUs (AMD EPYC), summing to 4.5 min.", "r²SCAN+U single point, 6 runs (spin-polarised): from 17 s (48 atoms, 18 k-points, light settings) to 34 s (24 atoms, 175 k-points) on 16 vCPUs (AMD EPYC), summing to 2.6 min.", "r²SCAN+U search for the lowest filling of the orbitals, 2 runs (24 atoms, 8 k-points, spin-polarised, light settings): 29 s to 1.8 min each on 4 vCPUs (AMD EPYC).", "r²SCAN+U relaxation (24 atoms, 24 k-points, spin-polarised, 6 steps): 23 s on 16 vCPUs (AMD EPYC).", "r²SCAN+U single point (24 atoms, 24 k-points, light settings): 22 s on 4 vCPUs (AMD EPYC).", "r²SCAN+U single point with band energies, 2 runs (24 atoms, 175 k-points, spin-polarised): 34 s (bands at 15 k-points) and 45 s (bands at 27 k-points) on 16 vCPUs (AMD EPYC).", "Together these used 98 vCPU-minutes."]}}